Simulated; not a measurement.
{"formula": "Mg3SeS2", "space_group": "Immm", "property": "surface energy and band edges", "of": {"face": "(1 0 3)", "termination": "Mg3SeS2, with Mg3SeS2 at 2.65 Å beneath it as cut"}, "method": {"name": "r²SCAN on a slab, with HSE06 for the band edges that are marked so", "program": "dft", "known_error": "In our tests on ten faces, ionisation energies were on average 0.4 eV off in HSE06 and 0.8 in r²SCAN, and up to 1.1 and 1.7 too low (MgO), and seven faces' affinities 0.3 and 0.4 eV off on average, and up to 0.9 and 1.2; the surface energy is untested."}, "notes": ["The band edges are the crystal's own, and leave out the face's states in the gap.", "The cut breaks 9.5 Mg–S (2.59 to 2.65 Å) and 4.8 Mg–Se (2.71 Å) bonds per nm², for the two new faces together.", "The slab is bare and stoichiometric. A learned potential (PET-OMat) chose its cut and starting positions, from which r²SCAN relaxed it, with its middle held. A reconstruction may have been missed.", "The remaining notes are on the crystal's structure and ground state.", "The gap in r²SCAN is typically 20 to 30% too narrow, by our tests."], "structure": {"cell": {"a": 3.74, "b": 5.302, "c": 11.236}, "sites": [["Mg", "2a", 0, 0, 0], ["Mg", "4i", 0, 0, 0.3254], ["Se", "2d", 0.5, 0, 0.5], ["S", "4j", 0.5, 0, 0.1665]], "relaxed_in": "r²SCAN", "starting_structure": "a calculated one from the Alexandria database", "slab": {"atoms": 42, "thickness_A": 18.5, "surface_cell": {"a": 5.3, "b": 8.37, "gamma": 108.5}}}, "values": {"surface_energy_J_per_m2": 0.45, "ionisation_energy_eV": 5.35, "electron_affinity_eV": 2.38, "ionisation_energy_hse06_eV": 5.63, "electron_affinity_hse06_eV": 2.41, "gap_at_face_eV": 2.78, "empty_surface_states_below_conduction_bottom_eV": 0.19, "tensile_surface_stress_averaged_over_directions_N_per_m": 1.6, "outer_atoms_move_out_from_slab_middle_A": {"Mg": -0.13, "S": 0.02, "Se": 0.2}}, "ground_state": {"method": "r²SCAN", "program": "dft", "energy_above_hull_meV_per_atom": 15, "magnetic_order": "none"}, "run_times": {"this_property": ["The learned potential PET-OMat, first guess at the structure, which DFT may not use (6 atoms): 10 s on 4 vCPUs (AMD EPYC).", "The learned potential PET-OMat, screening and relaxations of candidate slabs, 3 runs (at most 128 atoms): from 34 s (1 face) to 4.0 min (14 faces) on 16 vCPUs (AMD EPYC), summing to 5.3 min.", "r²SCAN relaxation in a fixed cell, 6 runs (cell with vacuum): from 14 s (42 atoms, 10 k-points, 2 steps) to 30 s (48 atoms, 12 k-points, 3 steps) on 16 vCPUs (AMD EPYC), summing to 1.9 min.", "r²SCAN single point, 4 runs (cell with vacuum): from 9 s (30 atoms, 16 k-points) to 17 s (48 atoms, 12 k-points) on 16 vCPUs (AMD EPYC), summing to 56 s.", "r²SCAN single point, 8 runs: from 8 s (6 atoms, 120 k-points) to 60 s (42 atoms, 12 k-points, cell with vacuum) on 4 vCPUs (AMD EPYC), summing to 3.5 min.", "r²SCAN single point with band energies, 3 runs (cell with vacuum): from 33 s (42 atoms, 16 k-points, bands at 26 k-points) to 35 s (42 atoms, 12 k-points, bands at 21 k-points) on 16 vCPUs (AMD EPYC), summing to 1.7 min.", "r²SCAN single point with band energies (6 atoms, 72 k-points, bands at 1 k-point): 7 s on 4 vCPUs (AMD EPYC).", "HSE06 single point with band energies (6 atoms, 72 k-points, bands at 1 k-point): 14 s on 16 vCPUs (AMD EPYC).", "HSE06 single point, 3 runs (cell with vacuum): from 5.2 min (30 atoms, 9 k-points) to 6.2 min (36 atoms, 6 k-points) on 16 vCPUs (AMD EPYC), summing to 17 min.", "Together these used 7.5 vCPU-hours.", "These runs were for 3 cuts of its faces together."]}}